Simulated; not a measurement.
{"material": "amorphous Si₆₆Mg₃₄ oxide", "family": "silicate glasses and oxynitrides", "design": {"base": "Si", "second": "Mg", "second_percent": 34, "third": null, "third_percent": 0, "fourth": null, "fourth_percent": 0, "nitrogen": 0}, "nominal_atomic_percent": {"Mg": 12.78, "O": 62.41, "Si": 24.81}, "method": "One cell of this glass, which learned potentials quenched from the melt and DFT then relaxed. One cell's values scatter about the glass's. Springs kept the hot anions from pairing. So fast a quench leaves more disorder than a real glass has, and the composition may really crystallise or unmix. VASP then calculated the cells in r²SCAN+rVV10 at one k-point, without spin. A learned potential proposes how the ions follow a strain or a field, and directions in which it slides are pinned. That can leave one cell's modulus a fifth too high. The moduli are Voigt's averages, an upper bound. Neighbours are counted within 1.32 times the cation's usual distance to its three nearest anions, and their means are over the cations. The mean bond length averages each kind of bond's median. The formation energy is from the elements' crystals and molecules, with no correction. The electrons' responses are plain r²SCAN's. The spectrum is of independent electrons on a finer mesh, with the empty bands raised by HSE06's shift. Tauc's line is fitted where α is 30,000 to 200,000 per cm, and no gap is given where it ends well below the cells' lowest transitions. The index is at 633 nm, from ε∞ in a finite field, with that spectrum's dispersion.", "check_against_measurements": {"summary": "Against measurements on dense films and bulk glasses of oxides and oxynitrides, this method's mean error, and its root-mean-square error in a change, were: density 1% low and 5% (45 cases); Young's modulus 18% low and 21% (29 cases); index 1% high and 3% (34 cases); dielectric constant κ 3% low and 37% (76 cases); Tauc gap 13% low and 23% (31 cases, and 1 with no value). Over amorphous materials of all sorts, they were 1% high and 2% for 50 bond lengths, and 1% high and 13% for 53 coordination numbers. No formation energy or thermal conductivity was compared.", "properties": {"density": {"bar": "met", "least_change_taken_as_resolved": "12%"}, "Young's modulus": {"bar": "missed, with an error in a change of 21% (23% among films), against a bar of 11% and 64% for predicting no change", "least_change_taken_as_resolved": "26%"}, "refractive index": {"bar": "missed, with an error in a change of 4.1% among films, against a bar of 3.5% and 19% for predicting no change", "least_change_taken_as_resolved": "7%"}, "dielectric constant κ": {"bar": "missed, with an error in a change of 37% (45% among films), against a bar of 15% and 90% for predicting no change", "least_change_taken_as_resolved": "45%"}, "Tauc gap": {"bar": "missed, with an error in a change of 23%, against a bar of 9% and 39% for predicting no change", "least_change_taken_as_resolved": "26%"}, "mean bond length": {"bar": "missed, with an error in a change of 2.7% among films, against a bar of 2% and 22% for predicting no change", "least_change_taken_as_resolved": "4%"}, "mean coordination number": {"bar": "missed, with an error in a change of 13% (15% among films), against a bar of 10% and 69% for predicting no change", "least_change_taken_as_resolved": "17%"}}}, "atoms_in_the_cell": {"Mg": 13, "O": 63, "Si": 25}, "density_g_per_cm3": 2.61, "mean_coordination": 4.316, "mean_bond_length_angstrom": 1.788, "formation_energy_ev_per_atom": -2.949, "failures": ["It gave no elastic constants. They came out unstable, which this method's noise can cause."], "structure_from_the_learned_potential": {"cubic_cell_side_angstrom": 10.957, "positions_angstrom": {"Mg": [[5.886, 6.417, 3.517], [5.652, 9.299, 7.708], [4.68, 5.93, 6.338], [7.947, 4.766, 4.055], [2.957, 2.937, 6.241], [1.425, 7.354, 2.165], [3.521, 7.949, 4.565], [0.237, 4.17, 6.116], [10.555, 3.815, 0.774], [6.169, 1.274, 9.381], [2.626, 2.622, 10.743], [3.674, 0.327, 8.595], [3.619, 0.469, 3.959]], "O": [[9.278, 9.819, 1.188], [1.958, 4.075, 5.057], [7.542, 9.446, 3.27], [9.749, 3.342, 10.076], [10.828, 0.525, 8.283], [8.434, 6.461, 7.455], [0.041, 5.662, 7.261], [2.83, 4.545, 9.802], [3.44, 3.966, 2.836], [8.341, 1.229, 9.0], [0.64, 5.792, 10.619], [4.301, 1.701, 5.367], [1.147, 2.792, 7.313], [0.243, 9.296, 2.906], [5.215, 10.519, 3.044], [4.049, 4.244, 7.33], [9.101, 3.878, 5.385], [4.344, 2.476, 9.421], [8.705, 10.114, 7.372], [9.264, 4.466, 2.028], [2.333, 0.585, 7.101], [9.32, 6.741, 0.636], [5.199, 6.747, 1.748], [1.528, 9.054, 7.145], [0.379, 8.248, 0.542], [7.842, 6.404, 2.896], [2.069, 1.288, 9.458], [2.816, 6.675, 0.568], [3.223, 9.875, 5.165], [5.431, 4.908, 9.503], [5.446, 8.234, 4.373], [8.141, 3.534, 7.87], [5.936, 10.205, 9.445], [1.054, 2.558, 1.081], [7.34, 0.603, 1.82], [6.854, 2.327, 5.866], [5.124, 0.367, 0.522], [5.111, 3.764, 0.862], [0.88, 10.816, 5.169], [10.753, 0.889, 3.025], [7.718, 8.35, 5.768], [10.196, 7.472, 9.112], [3.309, 7.312, 6.511], [7.297, 5.304, 0.417], [9.258, 1.582, 6.55], [0.712, 10.902, 0.812], [1.47, 5.809, 3.183], [5.92, 7.398, 7.382], [3.888, 5.917, 4.441], [5.15, 2.023, 2.683], [6.202, 10.676, 5.389], [3.771, 9.323, 8.256], [6.147, 4.357, 3.298], [2.336, 7.119, 8.968], [3.085, 8.235, 2.564], [7.042, 2.961, 10.201], [6.809, 9.222, 0.764], [6.688, 5.841, 5.472], [5.428, 0.781, 7.573], [9.492, 10.067, 4.805], [2.44, 0.902, 2.596], [10.183, 8.095, 6.514], [4.291, 8.788, 0.209]], "Si": [[4.987, 3.655, 2.502], [10.02, 6.837, 7.571], [10.802, 10.53, 3.989], [8.393, 5.737, 1.558], [2.644, 4.988, 3.887], [7.805, 9.976, 1.777], [5.685, 1.187, 6.026], [7.202, 6.954, 6.528], [4.206, 4.018, 8.904], [3.98, 7.62, 1.347], [1.053, 1.158, 1.913], [9.296, 0.585, 7.812], [6.163, 9.611, 4.122], [2.015, 10.224, 6.147], [8.306, 2.897, 6.367], [2.226, 6.051, 10.156], [10.86, 9.627, 1.308], [6.226, 4.314, 10.788], [2.774, 8.144, 7.749], [5.727, 0.727, 1.997], [5.522, 9.771, 10.918], [10.521, 7.058, 10.61], [8.466, 2.895, 9.331], [9.074, 9.16, 6.081], [1.22, 1.409, 8.105]]}}, "structure_relaxed_by_dft": {"cubic_cell_side_angstrom": 10.883, "positions_angstrom": {"Mg": [[5.849, 6.355, 3.516], [5.627, 9.257, 7.618], [4.633, 5.868, 6.294], [7.954, 4.714, 3.975], [2.916, 2.861, 6.205], [1.355, 7.323, 2.206], [3.479, 7.88, 4.553], [0.24, 4.132, 6.087], [10.515, 3.862, 0.756], [6.166, 1.254, 9.32], [2.709, 2.604, 10.764], [3.684, 0.357, 8.574], [3.578, 0.431, 3.918]], "O": [[9.213, 9.738, 1.138], [1.919, 3.975, 5.005], [7.515, 9.363, 3.245], [9.707, 3.365, 9.991], [10.774, 0.501, 8.285], [8.397, 6.421, 7.405], [0.092, 5.641, 7.216], [2.81, 4.486, 9.726], [3.39, 3.931, 2.788], [8.289, 1.223, 8.976], [0.606, 5.731, 10.542], [4.273, 1.67, 5.301], [1.123, 2.796, 7.328], [0.243, 9.265, 2.884], [5.184, 10.426, 3.031], [4.013, 4.175, 7.25], [9.082, 3.857, 5.346], [4.359, 2.437, 9.352], [8.652, 10.026, 7.351], [9.171, 4.443, 2.007], [2.335, 0.623, 7.087], [9.257, 6.734, 0.623], [5.148, 6.663, 1.755], [1.496, 9.02, 7.141], [0.407, 8.204, 0.528], [7.792, 6.402, 2.886], [2.088, 1.296, 9.468], [2.769, 6.57, 0.599], [3.207, 9.801, 5.159], [5.387, 4.898, 9.401], [5.398, 8.15, 4.359], [8.047, 3.51, 7.813], [5.921, 10.117, 9.371], [1.069, 2.602, 1.078], [7.287, 0.586, 1.77], [6.831, 2.311, 5.766], [5.044, 0.328, 0.505], [5.03, 3.753, 0.824], [0.886, 10.786, 5.148], [10.686, 0.938, 3.001], [7.654, 8.294, 5.714], [10.149, 7.476, 9.027], [3.261, 7.247, 6.485], [7.223, 5.324, 0.397], [9.219, 1.57, 6.535], [0.681, 10.878, 0.771], [1.392, 5.743, 3.168], [5.869, 7.34, 7.343], [3.83, 5.851, 4.419], [5.11, 2.005, 2.637], [6.19, 10.584, 5.365], [3.754, 9.283, 8.2], [6.124, 4.322, 3.246], [2.315, 7.082, 8.943], [3.036, 8.17, 2.568], [6.999, 2.961, 10.157], [6.74, 9.112, 0.759], [6.646, 5.77, 5.435], [5.423, 0.783, 7.516], [9.418, 10.059, 4.782], [2.448, 0.887, 2.518], [10.135, 8.04, 6.407], [4.227, 8.679, 0.193]], "Si": [[4.941, 3.632, 2.469], [9.98, 6.81, 7.498], [10.731, 10.507, 3.967], [8.32, 5.738, 1.538], [2.585, 4.923, 3.856], [7.75, 9.882, 1.745], [5.663, 1.178, 5.964], [7.149, 6.893, 6.486], [4.176, 3.97, 8.822], [3.924, 7.534, 1.354], [1.047, 1.191, 1.878], [9.249, 0.569, 7.797], [6.14, 9.514, 4.104], [2.007, 10.182, 6.142], [8.264, 2.878, 6.315], [2.197, 5.981, 10.096], [10.795, 9.585, 1.277], [6.167, 4.316, 10.7], [2.748, 8.099, 7.722], [5.674, 0.701, 1.967], [5.46, 9.659, 10.823], [10.457, 7.035, 10.52], [8.413, 2.899, 9.278], [9.008, 9.11, 6.028], [1.221, 1.42, 8.128]]}}, "run_times": ["melt and quench on the learned potential PET-MAD-S 1.6 (with VASP's single points, to correct its pressure), 6 runs (99 to 101 atoms): 6,175 to 10,473 s each on 4 vCPUs (AMD EPYC).", "r²SCAN+rVV10 relaxation in VASP, 6 runs (99 to 101 atoms): 248 to 374 s each on 16 vCPUs (AMD EPYC, Intel Xeon).", "r²SCAN response to a field in VASP, 4 runs (101 atoms): 631 to 1,437 s each on 16 vCPUs (AMD EPYC, Intel Xeon).", "r²SCAN response to a field in VASP (again, by damped steps, as the Born charges had missed their sum rule), 2 runs (101 atoms): 1,213 to 1,295 s each on 16 vCPUs (AMD EPYC).", "r²SCAN+rVV10 force constants in VASP, 4 runs (101 atoms): 391 to 646 s each on 16 vCPUs (AMD EPYC, Intel Xeon).", "r²SCAN+rVV10 elastic constants in VASP, 5 runs (99 to 101 atoms): 502 to 1,033 s each on 16 vCPUs (AMD EPYC, Intel Xeon).", "HSE06 levels in VASP, 4 runs (101 atoms): 120 to 162 s each on 16 vCPUs (AMD EPYC).", "r²SCAN optical spectrum in VASP, 4 runs (101 atoms): 296 to 550 s each on 16 vCPUs (AMD EPYC).", "r²SCAN+rVV10 elastic constants in VASP, with no result: 923 s on 16 vCPUs (AMD EPYC)."]}